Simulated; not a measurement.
{"formula": "Bi3SCl7", "space_group": "P3m1", "property": "refractive index and optical absorption", "method": {"name": "r²SCAN+rVV10 by independent particles, moved to HSE06's gap, without excitons, local fields, phonons or spin–orbit coupling", "program": "dft", "known_error": "In our tests on 54 crystals with direct gaps over 1.2 eV, it missed the refractive index measured below the gap by 3% on average, while Abbe numbers were about a quarter too high, and absorption near the edge was often only half the measured."}, "notes": ["Local fields would lower the index and the absorption most for light polarised perpendicular to its layers. In our tests on four layered semiconductors, that index less the one within the layers was 0.2 to 0.6 too high, so a large birefringence may be half the real one, and a small one many times too small or of the wrong sign. If p, d or f levels of Bi form a band edge, spin–orbit coupling mixes them, which can brighten a weak or forbidden transition, though not one that parity forbids, and can shrink the spread between polarisations.", "The onsets share the error of HSE06's gap. In our tests on 56 compounds of Tl, Pb or Bi, HSE06 without spin–orbit coupling missed the measured gap by 0.5 eV on average, and was usually too wide.", "The remaining notes are on the crystal's structure and ground state.", "Without spin–orbit coupling, the gap in r²SCAN+rVV10 of a compound of Pb, Bi or Po can be far wider than the real one, as it is in PbTe and Bi₂Te₃.", "With spin–orbit coupling a gap in r²SCAN+rVV10 is usually too narrow, so it needn't be nearer the real one than the gap without."], "caution": "Some of these results are doubtful; see the notes after them.", "structure": {"cell": {"a": 7.978, "c": 5.975}, "sites": [["Bi", "3d", 0.1621, 0.8379, 0], ["S", "1a", 0, 0, 0.2503], ["Cl", "1b", "1/3", "2/3", 0.7167], ["Cl", "3d", 0.4981, 0.5019, 0.2451], ["Cl", "3d", 0.8371, 0.1629, 0.7396]], "relaxed_in": "r²SCAN+rVV10", "starting_structure": "a calculated one from the Alexandria database"}, "values": {"refractive_index_at_long_wavelengths": 2.2, "electronic_permittivity": 4.84, "refractive_index_at_589_nm": 2.31, "refractive_index_at_589_nm_by_polarisation": {"across c": 2.35, "along c": 2.23}, "birefringence_at_long_wavelengths": 0.103, "birefringence_at_589_nm": 0.121, "abbe_number": 15, "onset_of_direct_absorption_at_1_per_μm_eV": 3.67, "onset_above_band_gap_eV": 0.33, "onset_of_direct_absorption_at_10_per_μm_eV": 4.15, "direct_absorption_at_589_nm_per_μm": 0, "efficiency_of_an_ideal_solar_cell_0.5_μm_thick_by_direct_absorption_percent": 0.6}, "ground_state": {"method": "r²SCAN+rVV10", "program": "dft", "energy_above_hull_meV_per_atom": 43, "magnetic_order": "none"}, "notes_on_the_results": {"notes": ["Every transition is moved up by 0.54 eV, which makes the least direct gap 3.61 eV, as in HSE06. The band gap in HSE06 is 3.34 eV, and without phonons nothing is absorbed between the two.", "The transition across r²SCAN+rVV10's least direct gap, at A, is weak: its Kane energy 2|p|²/m is 0.42 eV, as a mean over polarisations (0.00 across c and 1.3 along c). The first transition at that point whose mean Kane energy is 1 eV or more lies 0.86 eV higher.", "Some polarisation reaches 1 per μm at 3.62 eV, and at 3.84 eV all of them do, a spread of 0.22 eV. By axis, it is first reached at 3.84 eV across c and 3.62 eV along c.", "Up to 11 eV, the mean ε₂, smoothed by 0.1 eV, has peaks of 12 at 5.3 eV, 11 at 6.2 eV and 1.1 at 8.9 eV.", "Spin–orbit coupling, which is left out, narrows the least direct gap by 0.76 eV, and may move the onsets by as much. A solar cell's efficiency could be far from this one."]}, "run_times": {"this_property": ["HSE06 single point with band energies (11 atoms, 36 k-points, bands at 2 k-points): 27 s on 16 vCPUs (AMD EPYC).", "r²SCAN+rVV10 single point with independent-particle optics (11 atoms, 60 k-points, 108 bands, k·p interpolation between the k-points): 42 s on 4 vCPUs (Intel Xeon).", "r²SCAN+rVV10 single point with independent-particle optics (11 atoms, 60 k-points, 1 k-point for the optics, 25 empty bands): 37 s on 4 vCPUs (Intel Xeon).", "Together these used 12 vCPU-minutes."]}}